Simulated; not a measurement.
{"formula": "Sc4CoAu3", "space_group": "P4/mmm", "property": "plasma frequency and Fermi velocity", "method": {"name": "r²SCAN", "program": "The DFT code and BoltzTraP2 26.3.1", "known_error": "In our tests on 28 metals, its plasma frequencies missed the measured ones by 13% in the median and were mostly too high, most of all in the magnets Fe and FeSn, at 1.7 and 2.6 times the measured."}, "notes": ["BoltzTraP2 interpolated the bands from 360 irreducible k-points. The sums over the Fermi surface are at 300 K, without spin–orbit coupling. The plasma frequency is Drude's, unscreened. All electrons are taken to have one mean free path λ, which isn't calculated. Correlations that make electrons heavier are left out.", "These are the figures of the magnetic order that is given, and can change much with that order.", "The remaining notes are on the crystal's structure and ground state.", "r²SCAN puts the magnetic metals Cr, Fe and Co too low in energy beside many of their compounds, so one that has been made can seem unstable, most of all where that element is among its competing phases.", "r²SCAN can give a metal moments that are too large, or that the real one lacks, and can choose the wrong order."], "values": {"plasma_frequency_eV": 5.02, "rms_fermi_velocity_1e5_m_per_s": 5.9, "resistivity_times_mean_free_path_1e-16_ohm_m2": 12.2, "lowest_plasma_frequency_eV": 3.94, "highest_plasma_frequency_eV": 5.48, "resistivity_times_mean_free_path_along_best_axis_1e-16_ohm_m2": 10.2, "resistivity_times_mean_free_path_along_worst_axis_1e-16_ohm_m2": 20.0, "spin_polarisation_of_current_percent": 24}, "structure": {"cell": {"a": 3.318, "c": 13.436}, "sites": [["Sc", "2g", 0, 0, 0.1124], ["Sc", "2g", 0, 0, 0.3705], ["Co", "1c", 0.5, 0.5, 0], ["Au", "1d", 0.5, 0.5, 0.5], ["Au", "2h", 0.5, 0.5, 0.2413]], "relaxed_in": "r²SCAN", "starting_structure": "a calculated one from the Alexandria database"}, "ground_state": {"method": "r²SCAN", "program": "dft", "energy_above_hull_meV_per_atom": 10, "magnetic_order": "ferromagnetic"}, "notes_on_the_results": {"notes": ["The plasma frequency is 5.48 eV in the ab plane and 3.94 along c, with a root mean square of 5.02.", "The resistivity times λ is 10.2 × 10⁻¹⁶ Ω m² in the ab plane and 20.0 along c, with a harmonic mean of 12.2.", "The mean plasma frequency is 3.96 eV for the majority spin and 3.09 eV for the minority spin, which add in squares. In these sums the two spins have 0.31 and 0.20 states per eV and atom, with root-mean-square velocities of 5.98 and 5.78 × 10⁵ m/s. With one relaxation time, the current's spin polarisation is 24%, in favour of the majority spin."]}, "run_times": {"this_property": ["r²SCAN single point with band energies, 5 runs (8 atoms, 968 k-points, spin-polarised): from 17 s (bands at 63 k-points) to 26 s (bands at 320 k-points) on 16 vCPUs (AMD EPYC), summing to 1.8 min.", "BoltzTraP2, band interpolation and Boltzmann transport, 3 runs (8 atoms, 14 bands): from 16 s (144 irreducible k-points) to 27 s (360 irreducible k-points) on 4 vCPUs (AMD EPYC), summing to 63 s.", "Together these used 32 vCPU-minutes."]}}